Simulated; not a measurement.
{"formula": "K3NpBr6", "space_group": "P2_1/c", "property": "relaxed structure and formation energy", "method": {"name": "r²SCAN+U (U = 1 eV on Np)", "program": "dft", "known_error": "On 18 oxides and halides of Np and Pu in our tests, each left out of the fit of its elements' energies, it missed measured formation enthalpies by 0.04 eV per atom on average, but, partly against estimated enthalpies, it put some halides 0.05 to 0.27 too low."}, "notes": ["A learned potential took the relaxation's first steps, and DFT finished it. No distortion of lower symmetry was looked for, except any that an order of spins or orbitals brings, so the crystal may be unstable against one.", "The values with spin–orbit coupling rest on a further run, with no atom moved and the spins started along c. All the others leave it out.", "The hull is built from a list of measured and predicted phases of these elements, in the same method. Most of those were relaxed by a learned potential and then loosely by DFT, which in a few left the potential's cell as it was.", "The energies of the metals with a U, and of O₂, F₂ and Cl₂, each have a shift that is fitted to measured formation enthalpies.", "In our tests on halides, partly against estimated enthalpies, the method favoured trivalent Np too much, by up to 0.25 eV per atom, which bears on the energy above the hull.", "A label such as K1 counts that element's sites, in the structure's order.", "The formation energy is relative to bcc K, Np's fitted energy and solid Br₂.", "Our list of phases has no other structure of this formula, so none was compared.", "The moments on neptunium are the spins alone, without the orbital moment, which opposes the spin and is usually as large or larger. The real moments on neptunium, and their order, may be quite different, or they may vanish.", "Neptunium has no stable isotope, so this crystal is radioactive.", "The formation energy isn't corrected for spin–orbit coupling.", "In our tests on NpO₂ and PuO₂, the gap in r²SCAN+U was 0.9 to 1.4 eV too narrow (against the measured gaps in McCleskey et al., J. Appl. Phys. 113, 013515, 2013).", "With spin–orbit coupling a gap in r²SCAN+U is usually too narrow, so it needn't be nearer the real one than the gap without.", "r²SCAN+U can choose the wrong magnetic order, or give one to a crystal that really has none."], "caution": "Some of these results are doubtful; see the notes after them.", "values": {"formation_energy_eV_per_atom": -1.994, "energy_above_hull_meV_per_atom": 22, "band_gap_eV": 2.85, "gap_is_direct": true, "least_direct_gap_eV": 2.85, "density_g_per_cm3": 3.71, "volume_Å3_per_atom": 37.33, "magnetic_order": "ferromagnetic", "kind_of_order_is_decided_in_this_method": false, "net_moment_μB_per_formula_unit": 4.0, "band_gap_with_spin_orbit_eV": 2.69, "dimensions_of_bonding": 3, "is_polar": false, "nearest_neighbours_Å": {"Np–Br": 2.9, "K–Br": 3.21}, "neighbours": {"K1": "6 Br (2 at 3.21 and 4 at 3.25 Å) [KBr₆ octahedron, angles 85 to 95°]", "K2": "7 Br (6 at 3.30 to 3.55 and 1 at 4.01 Å) [1 more Br at 4.19 Å]", "Np": "6 Br (2 at 2.90, 2 at 2.91 and 2 at 2.92 Å) [NpBr₆ octahedron]", "Br1": "1 Np at 2.90 Å and 4 K (3 at 3.21 to 3.55 and 1 at 4.01 Å)", "Br2": "1 Np at 2.92 Å and 3 K (1 at 3.25, 1 at 3.36 and 1 at 3.52 Å)", "Br3": "1 Np at 2.91 Å and 3 K (1 at 3.25, 1 at 3.30 and 1 at 3.31 Å)"}, "lowest_mixture_of_other_formulas": [{"formula": "K2NpBr5", "space_group": "Pnma", "share_of_atoms": 0.8, "formation_energy_eV_per_atom": -2.023, "structure_is_by_analogy": true}, {"formula": "KBr", "space_group": "Fm-3m", "share_of_atoms": 0.2, "formation_energy_eV_per_atom": -1.988, "structure_is_from": "the Materials Project"}], "energy_above_that_mixture_meV_per_atom": 22}, "structure": {"cell": {"a": 7.756, "b": 8.49, "c": 13.593, "beta": 123.46}, "sites": [["K", "2a", 0, 0, 0], ["K", "4e", 0.2111, 0.0874, 0.7466], ["Np", "2d", 0.5, 0, 0.5], ["Br", "4e", 0.1325, 0.1782, 0.4348], ["Br", "4e", 0.261, 0.7088, 0.425], ["Br", "4e", 0.405, 0.0603, 0.2642]], "relaxed_in": "r²SCAN+U (U = 1 eV on Np)", "before_relaxation": {"source": "a calculated one from the Alexandria database", "space_group": "P2_1/c", "cell": {"a": 7.906, "b": 8.505, "c": 13.921, "beta": 124.27}, "sites": [["K", "2a", 0, 0, 0], ["K", "4e", 0.2167, 0.0811, 0.7489], ["Np", "2d", 0.5, 0, 0.5], ["Br", "4e", 0.1404, 0.1819, 0.433], ["Br", "4e", 0.2584, 0.7132, 0.4262], ["Br", "4e", 0.4048, 0.0588, 0.2687]]}}, "notes_on_the_results": {"notes": ["The magnetic order is undecided, since the lowest states are too close to rank with confidence. The spins lie 7.8 Å or more apart and hardly couple, so they would be paramagnetic at all but the lowest temperatures.", "Occupations of the f shells' natural orbitals, out of 1 for each spin, with U = 1 eV on Np: Np, majority 1.00 × 4, 0.04 × 2, 0.01 and minority 0.04, 0.03 × 2, 0.01 × 3, 0.00. These 5f orbitals are found without spin–orbit coupling, which would mix them, so the real states are combinations of them.", "The electrons with a U may settle in several states, and this is the lowest that a search found in this cell.", "The band gap is direct, at Γ. Both edges of the gap belong to the majority spin. The conduction bands are as low at the zone-boundary point k = (0.5, 0, 0), to within 0.01 eV. Here k is in the reciprocal axes of the conventional cell."]}, "run_times": {"relaxation_and_ground_state": ["The learned potential PET-OMat, first guess at the structure, which DFT may not use (20 atoms): 6 s on 4 vCPUs (AMD EPYC).", "r²SCAN+U single point, 9 runs (spin-polarised): from 16 s (40 atoms, 9 k-points, light settings) to 40 s (20 atoms, 18 k-points) on 16 vCPUs, summing to 4.2 min.", "r²SCAN+U single point, 3 runs (20 atoms, spin-polarised, light settings): from 33 s (8 k-points) to 76 s (16 k-points) on 4 vCPUs (Intel Xeon), summing to 2.6 min.", "r²SCAN+U search for the lowest filling of the orbitals, 2 runs (20 atoms, 4 k-points, spin-polarised, light settings): 63 to 80 s each on 4 vCPUs (Intel Xeon).", "r²SCAN+U relaxation, 5 runs (spin-polarised): from 99 s (20 atoms, 60 k-points, 2 steps) to 22 min (40 atoms, 36 k-points, 2 steps) on 16 vCPUs, summing to 44 min.", "r²SCAN+U single point with band energies, 3 runs (20 atoms, spin-polarised): from 23 s (8 k-points, bands at 16 k-points) to 97 s (72 k-points, bands at 32 k-points) on 16 vCPUs, summing to 2.9 min.", "r²SCAN+U+SOC single point with band energies, 2 runs (20 atoms, 8 k-points): 5.6 min (bands at 16 k-points) and 30 min (with a search for the band edges over many further k-points) on 16 vCPUs (Intel Xeon).", "Together these used 24 vCPU-hours."]}}